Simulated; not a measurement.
{"formula": "Ti2MnRh2CuGa2", "space_group": "P-4m2", "property": "phonon-limited electrical resistivity", "method": {"name": "Harmonic phonons and their coupling to the electrons by linear response in r²SCAN, without spin–orbit coupling, and then the Boltzmann equation, whose result our own script scales to the converged plasma energy", "program": "dft", "known_error": "In our tests it gave 0.35 to 1.6 times the measured resistivities of 37 compounds, and typically 0.85 times."}, "notes": ["The mesh of phonons stands for a supercell 12 Å wide. The electrons' smearing of 0.4 eV, with which the phonons were calculated, can hide a weak charge-density wave. For the sums over the Fermi surface, the phonons and their coupling were interpolated onto a much denser mesh.", "The resistivity that is given without an axis is the inverse of the conductivity's mean over directions, the mean free path is a mean too, and the plasma energy a root mean square.", "In our tests on 20 superconductors, λ in r²SCAN was typically 1.5 times the value inferred from experiment."], "caution": "Some of these results are doubtful; see the notes after them.", "structure": {"cell": {"a": 4.211, "c": 6.069}, "sites": [["Ti", "2g", 0, 0.5, 0.2388], ["Mn", "1a", 0, 0, 0], ["Rh", "1b", 0.5, 0.5, 0], ["Rh", "1d", 0, 0, 0.5], ["Cu", "1c", 0.5, 0.5, 0.5], ["Ga", "2g", 0, 0.5, 0.7528]], "relaxed_in": "r²SCAN", "starting_structure": "a calculated one from the Open Quantum Materials Database"}, "values": {"resistivity_300K_microohm_cm": 25, "resistivity_by_axis_300K_microohm_cm": {"a": 23, "c": 30}, "resistivity_rise_300K_percent_per_K": 0.37, "resistivity_77K_microohm_cm": 3.6, "resistivity_of_8nm_wire_along_best_of_three_axes_300K_microohm_cm": 44, "current_weighted_mean_free_path_300K_nm": 8.7, "drude_lifetime_300K_fs": 20, "electronic_thermal_conductivity_by_wiedemann_franz_300K_W_per_m_K": 30, "plasma_energy_eV": 3.2, "plasma_energy_by_axis_eV": {"a": 3.3, "c": 2.9}, "root_mean_square_fermi_speed_1e6_m_per_s": 0.41, "states_of_both_spins_at_fermi_level_per_eV_per_atom": 0.31, "electron_phonon_coupling_lambda": 0.2, "transport_electron_phonon_coupling": 0.22, "phonon_energy_below_which_half_of_the_transport_coupling_lies_meV": 17, "phonon_energy_below_which_half_of_the_resistivity_at_77K_lies_meV": 14}, "ground_state": {"method": "r²SCAN", "program": "dft", "energy_above_hull_meV_per_atom": 43, "magnetic_order": "none"}, "notes_on_the_results": {"notes": ["In μΩ cm, the resistivity is 1207 times the transport coupling, λ_tr, over the square of the plasma energy in eV, times 0.95 for how fully 300 K excites the phonons, and times 0.99 for the rest: the current favours the states that scatter least, and the bands change within kT of the Fermi level. The rise with temperature and the value at 77 K are by Ziman's formula, which at 77 K lay 10 to 80% above the full Boltzmann equation in our tests.", "The wire is a square one along a, the best of three directions at right angles, whose walls scatter every electron diffusely. Wires in other directions may differ: in our two tests on cubic metals, they gave up to 7% more in NiAl, and about twice as much in ReO₃.", "The mean free path isn't scaled to the converged plasma energy, and its convergence with the mesh for the Fermi surface wasn't checked. With an eighth of the points on the mesh for the Fermi surface, the resistivity comes out 1% lower, and the wire's differs by 1%. The full mesh's density of states is within 3% of the converged one. The phonons' own mesh wasn't refined. At q = (0.5, 0, 0), q = (0.5, 0, 0.5), q = (0.5, 0.5, 0) and q = (0.5, 0.5, 0.5) in the reciprocal axes of the cell that is given, where a distortion would double the primitive cell, the phonons are merely interpolated, so an instability there could be missed."]}, "run_times": {"this_property": ["r²SCAN single point, 2 runs (8 atoms): 11 s (96 k-points) and 30 s (810 k-points) on 4 vCPUs (Intel Xeon).", "r²SCAN relaxation (8 atoms, 384 k-points, 2 steps): 24 s on 4 vCPUs (Intel Xeon).", "r²SCAN DFPT electron–phonon coupling with its ground state, Boltzmann resistivity and Eliashberg equations (8 atoms, 486 k-points, 18-point q-mesh, 9,216-point fine k- and q-mesh): 11 min on 60 vCPUs (Intel Xeon).", "Together these used 11 vCPU-hours."]}}